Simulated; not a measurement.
{"formula": "VTeSe4", "space_group": "P-1", "property": "relaxed structure and formation energy", "method": {"name": "r²SCAN+rVV10", "program": "dft", "known_error": "On layered crystals in our tests, it missed measured formation enthalpies by 0.08 eV per atom and volumes by 1.9% on average. Its competing phases and elements may have used any of our builds. Put on one zero, their energies agreed within 0.13 meV per atom in nine of ten, but about one magnetic run in fifty ended in another state."}, "notes": ["The values with spin–orbit coupling rest on a further run, with no atom moved and the spins started along c. All the others leave it out.", "The hull is built from a list of measured and predicted phases of these elements, in the same method. Most of those were relaxed by a learned potential and then loosely by DFT, which in a few left the potential's cell as it was.", "In our tests the cohesive energies of 22 transition metals missed by 0.4 eV per atom on average, and a compound carries its elements' errors in proportion.", "A label such as Se1 counts that element's sites, in the structure's order.", "The formation energy is relative to bcc V, trigonal Te and trigonal Se.", "Our list of phases has no other structure of this formula, so none was compared.", "Without a U, r²SCAN+rVV10 can turn an insulating sulfide or selenide with moments into a metal, as r²SCAN did GaV₄S₈ in our tests, though most such metals had no gap in HSE06 either.", "r²SCAN+rVV10 can give a metal moments that are too large, or that the real one lacks, and can choose the wrong order."], "caution": "Some of these results are doubtful; see the notes after them.", "structure": {"cell": {"a": 6.423, "b": 6.941, "c": 7.3, "alpha": 100.9, "beta": 103.66, "gamma": 102.07}, "sites": [["V", "2i", 0.2741, 0.5038, 0.4982], ["Te", "2i", 0.198, 0.9537, 0.0549], ["Se", "2i", 0.032, 0.3871, 0.7249], ["Se", "2i", 0.0946, 0.7892, 0.6069], ["Se", "2i", 0.3965, 0.393, 0.1987], ["Se", "2i", 0.4658, 0.2463, 0.6059]], "relaxed_in": "r²SCAN+rVV10", "before_relaxation": {"source": "a calculated one from the Alexandria database", "space_group": "P-1", "cell": {"a": 6.009, "b": 7.634, "c": 7.931, "alpha": 108.08, "beta": 102.91, "gamma": 99.21}, "sites": [["V", "2i", 0.2495, 0.4998, 0.4984], ["Te", "2i", 0.2185, 0.957, 0.0399], ["Se", "2i", 0.0412, 0.3948, 0.7103], ["Se", "2i", 0.1015, 0.7972, 0.6308], ["Se", "2i", 0.3919, 0.3749, 0.2091], ["Se", "2i", 0.481, 0.2773, 0.5931]]}}, "values": {"formation_energy_eV_per_atom": -0.357, "energy_above_hull_meV_per_atom": 79, "cohesive_energy_eV_per_atom": 3.4, "band_gap_eV": 0.0, "states_at_fermi_level_per_eV_per_atom": 0.21, "unenhanced_sommerfeld_coefficient_mJ_per_K2_per_mol_of_atoms": 0.49, "density_g_per_cm3": 5.48, "volume_Å3_per_atom": 24.95, "magnetic_order": "antiferromagnetic", "kind_of_order_is_decided_in_this_method": true, "net_moment_μB_per_formula_unit": 0.0, "formation_energy_with_spin_orbit_eV_per_atom": -0.358, "band_gap_with_spin_orbit_eV": 0.0, "states_at_fermi_level_with_spin_orbit_per_eV_per_atom": 0.23, "dimensions_of_bonding": 2, "is_polar": false, "nearest_neighbours_Å": {"Se–Se": 2.36, "V–Se": 2.5, "Te–Te": 2.73}, "neighbours": {"V": "8 Se at 2.50 to 2.65 Å and 1 V at 2.91 Å", "Te": "1 Te at 2.73 Å and 2 Se at 2.93 and 3.11 Å", "Se1": "1 Se at 2.36 Å and 2 V at 2.58 and 2.65 Å", "Se2": "1 Se at 2.36 Å, 2 V at 2.58 and 2.62 Å and 1 Te at 3.11 Å", "Se3": "1 Se at 2.49 Å, 2 V at 2.53 and 2.54 Å and 1 Te at 2.93 Å", "Se4": "1 Se at 2.49 Å and 2 V at 2.50 and 2.51 Å"}, "lowest_mixture_of_other_formulas": [{"formula": "V2Se9", "space_group": "C2/c", "share_of_atoms": 0.601, "formation_energy_eV_per_atom": -0.471, "structure_is_from": "the Materials Project"}, {"formula": "Te2Se", "space_group": "C2", "share_of_atoms": 0.25, "formation_energy_eV_per_atom": -0.019, "structure_is_from": "our own calculations"}, {"formula": "V5Se8", "space_group": "C2/m", "share_of_atoms": 0.149, "formation_energy_eV_per_atom": -0.987, "structure_is_from": "the Materials Project"}], "energy_above_that_mixture_meV_per_atom": 79}, "notes_on_the_results": {"notes": ["DFT reaches this structure both by itself and after a learned potential has taken the relaxation's first steps. No distortion of lower symmetry was looked for, except any that an order of spins or orbitals brings, so the crystal may be unstable against one.", "The states at the Fermi level are averaged over about 0.1 eV. Its bands overlap so little that this average may be what gives it most of them, so they and the Sommerfeld coefficient are only rough.", "Through its 8 Se, V shares faces with 2 V. That count leaves out Te.", "The strongest bonds, judged by their lengths, form layers, and the shortest contact between those is Te–Se at 3.39 Å.", "It has no gap, as the valence and conduction bands overlap, by at least 0.07 eV.", "With spin–orbit coupling it has no gap, as the valence and conduction bands overlap by at least 0.07 eV. Without it there is none, as they overlap by at least 0.07 eV. The two overlaps come from different k-points, so a change in them needn't all be the coupling's."]}, "run_times": {"relaxation_and_ground_state": ["The learned potential PET-OMat, first guess at the structure, which DFT may not use (12 atoms): 10 s on 4 vCPUs (AMD EPYC).", "r²SCAN+rVV10 single point, 44 runs: from 9 s (12 atoms, 36 k-points, spin-polarised) to 79 s (24 atoms, 90 k-points, spin-polarised, light settings) on 16 vCPUs (AMD EPYC), summing to 22 min.", "r²SCAN+rVV10 relaxation, 16 runs: from 7 s (12 atoms, 60 k-points, 2 steps) to 4.5 min (24 atoms, 75 k-points, spin-polarised, 15 steps) on 16 vCPUs (AMD EPYC), summing to 25 min.", "r²SCAN+rVV10 single point with band energies, 3 runs (24 atoms, 192 k-points, spin-polarised): from 2.6 min (bands at 60 k-points) to 3.1 min (bands at 238 k-points) on 16 vCPUs (AMD EPYC), summing to 8.4 min.", "r²SCAN+rVV10 single point with density of states (24 atoms, 40 k-points, 320-point k-mesh for the density of states, spin-polarised): 1.9 min on 16 vCPUs (AMD EPYC).", "r²SCAN+rVV10+SOC single point with density of states (24 atoms, 40 k-points, 320-point k-mesh for the density of states): 5.9 min on 16 vCPUs (AMD EPYC).", "r²SCAN+rVV10+SOC single point with band energies (24 atoms, 40 k-points, bands at 15 k-points): 2.4 min on 16 vCPUs (AMD EPYC).", "Together these used 18 vCPU-hours."]}}